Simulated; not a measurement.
{"formula": "Tl2MnCl3F", "space_group": "Immm", "property": "magnetic ordering temperature, exchange couplings and magnons", "method": {"name": "r²SCAN+U+rVV10 (U = 1.7 eV on Mn) fit to collinear orders' energies, with a classical Monte Carlo", "program": "The DFT code and UppASD 6.0.2", "known_error": "On oxides and fluorides with a U it was mostly too low, and came within a quarter of the measured ordering temperature for 7 of 9 in our first test but only 1 of 11 in a second, where it gave 0.1 to 2 times the measured one, and it was far too high for a ferromagnetic iodide."}, "notes": ["The couplings are from the energies of collinear orders, with the relaxed crystal held. 16 runs were made, in cells of up to 28 atoms. The k-meshes have 18 to 36 points.", "The Curie–Weiss temperature is much rougher than an ordering temperature, and can have the wrong sign where couplings compete.", "A coupling's neighbours are the number of such pairs that an atom of its first site has, on average.", "With the same couplings, quantum spins S would have mean-field and Curie–Weiss temperatures (S + 1)/S times as large as these classical ones.", "With a U the couplings and magnons may still be too strong. Classical spins order too low, which can hide that in the temperature.", "The values leave out spin–orbit coupling.", "The remaining notes are on the crystal's structure and ground state.", "In our tests on five chlorides and bromides, the gap in r²SCAN with a U was up to 1.5 eV too narrow. We have tested no fluoride, whose gap may be several eV too narrow.", "With spin–orbit coupling a gap in r²SCAN+U+rVV10 is usually too narrow, so it needn't be nearer the real one than the gap without.", "r²SCAN+U+rVV10 can choose the wrong magnetic order, or give one to a crystal that really has none."], "caution": "Some of these results are doubtful; see the notes after them.", "structure": {"cell": {"a": 4.082, "b": 5.09, "c": 16.456}, "sites": [["Tl", "4i", 0, 0, 0.3508], ["Mn", "2a", 0, 0, 0], ["Cl", "2d", 0.5, 0, 0.5], ["Cl", "4i", 0, 0, 0.1568], ["F", "2b", 0, 0.5, 0.5]], "relaxed_in": "r²SCAN+U+rVV10 (U = 1.7 eV on Mn)", "starting_structure": "a calculated one from the Alexandria database"}, "values": {"neel_temperature_K": 38, "mean_field_temperature_K": 97, "curie_weiss_temperature_K": -103, "model_keeps_the_order": true, "magnon_bandwidth_meV": 10.0, "fastest_magnon_speed_km_per_s": 6.2, "mean_spins_with_what_they_induce_μB": {"Mn": 5.0}, "chief_couplings": [{"pair": "Mn–Mn", "distance_Å": 4.08, "neighbours": 2, "spins": "opposed", "J_meV": -4.6}, {"pair": "Mn–Mn", "distance_Å": 5.09, "neighbours": 2, "spins": "opposed", "J_meV": -8.3}, {"pair": "Mn–Mn", "distance_Å": 6.53, "neighbours": 4, "spins": "parallel", "J_meV": -0.21}, {"pair": "Mn–Mn", "distance_Å": 8.16, "neighbours": 2, "spins": "parallel", "J_meV": -0.02}, {"pair": "Mn–Mn", "distance_Å": 8.85, "neighbours": 8, "spins": "half opposed", "J_meV": 0.01}]}, "ground_state": {"method": "r²SCAN+U+rVV10", "program": "dft", "energy_above_hull_meV_per_atom": 12, "magnetic_order": "antiferromagnetic"}, "notes_on_the_results": {"notes": ["They are fitted to E = −Σ J e·e over pairs of unit vectors, so a positive J favours parallel spins. There are 5 couplings, out to 8.9 Å, which take in those of longer bonds. The fit misses the energies by 0.01 meV per spin, where those energies span 26 meV per spin.", "All of one atom's couplings add up to: Mn +25.0 meV. In such a sum each counts as positive where it favours this order. In the model, parallel spins lie 26 meV per spin above this order, with the structure held.", "In the model this order is stable against every small turn, so no spiral, canting or other order lies lower.", "In one direction its order has next to no stiffness, since its layers or chains are hardly coupled or since couplings cancel, and a lone layer or chain of such spins never quite orders. So the Monte Carlo's figure is only an estimate: the temperature at which the order spreads across the finite sample that was simulated, or across one of its layers. Whether and where the real crystal orders would depend on its anisotropy and on quantum fluctuations, which are left out.", "The magnons are from linear spin-wave theory without anisotropy. The long waves' speed in the slowest direction couldn't be settled."]}, "run_times": {"this_property": ["r²SCAN+U+rVV10 single point, 8 runs (14 atoms, spin-polarised): from 15 s (24 k-points) to 41 s (36 k-points) on 4 vCPUs (Intel Xeon), summing to 3.3 min.", "r²SCAN+U+rVV10 single point, 8 runs (28 atoms, spin-polarised): from 7 s (18 k-points) to 32 s (24 k-points) on 16 vCPUs, summing to 1.8 min.", "UppASD, classical Heisenberg Monte Carlo temperature scan with the model's ground state and spin waves (2 spins and 18 couplings per cell, supercells of some thousands of spins): 44 s on 16 vCPUs (AMD EPYC).", "Together these used 54 vCPU-minutes."]}}